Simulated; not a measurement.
{"fragment": "Al(CH3CH(CH2)CH3)2Cl", "formula": "AlC8H18Cl", "abbreviations": {"CH3CH(CH2)CH3": "isobutyl, C4H9"}, "face": "NiAl(110)", "about": "Part of a network of reactions for the thermal atomic layer deposition of NiAl on itself. The slab was cut from the crystal at rev-vdW-DF2's lattice (a = 2.881 Å), and is 6.2 Å thick, with its lowest 50% of atoms held and Al and Ni outermost. In rev-vdW-DF2 it had the lowest surface energy of 8 endings of 5 low-index faces that aren't polar, each in its smallest cell, at chemical potentials midway between those of the film's equilibria with its two neighbouring solids. In rev-vdW-DF2's tests of this slab with Cl, CO and an adatom, a finer k-mesh than the energies' moved an energy of adsorption by up to 0.02 eV (1.2%), a wider cell (where the site was the same) by 0.01 eV (1.1%), and more held layers by 0.04 eV (2.9%), where the percentages are of those energies' mean size.", "method": "Plane-wave PAW DFT. rev-vdW-DF2 made the structures and vibrations, from starts that learned potentials proposed, and r²SCAN+rVV10, optB88-vdW and RPBE are single points on those structures. optB88-vdW is close kin to rev-vdW-DF2, so their agreement shows little, and RPBE has no dispersion, so it binds large fragments too weakly. A star marks what is adsorbed. Each fragment is alone in its cell on a clean face, where a film that grows is crowded and rough. Energies are electronic, with no zero-point energy unless they say so. The slab is Al56Ni56, with its lowest 56 atoms held, in a cell of 1.64 nm² by 25 Å, with a dipole correction. Its k-mesh is 2×2 shifted for structures and 3×3 for energies, which are extrapolated from a Gaussian smearing of 0.2 eV. Each energy had a search for lower electronic states. rev-vdW-DF2's also tested for a magnet, and the other methods have spin only where it found one. Free molecules and solids were relaxed in rev-vdW-DF2 too, in cells and meshes of their own, and each method has one cutoff for them and the slab. Atoms count as bonded within 1.22 times the sum of their covalent radii plus 0.1 Å, and hollows of different stacking aren't told apart. Wavenumbers are with the slab held still, so by the reduced mass the stretch of a bond to one of its atoms is too low, by up to about half where that atom is much the lighter.", "search": "The learned potential PET-MAD relaxed 112 starts, which were made by docking it at random sites. It then tried 96 changes to the lowest. Another learned potential relaxed 144 more starts. DFT relaxed 4 of the proposed structures.", "known_errors": ["Against 9 binding energies of H, O and small molecules on Ru, Rh and Ir, derived from measurements, the mean absolute error was 0.33 eV (29% of the mean size) in rev-vdW-DF2, 0.49 (43%) in r²SCAN+rVV10, 0.33 (29%) in optB88-vdW and 0.29 (25%) in RPBE. In rev-vdW-DF2, all of them were too strong. RPBE's error is mostly that of NH₃ and two alkanes, which it binds too weakly or not at all. In rev-vdW-DF2, 7 differences between them of over 0.2 eV (0.61 on average) were 25% off, and 100% had the right sign. So rev-vdW-DF2 missed our pass mark (0.2 eV and 25%, with differences under 50% off and 85% right in sign). Trends between faces are barely tested. No measured case had a halogen, a precursor or a large ligand, or was on Mo or a compound.", "In all 26 whole reactions that were checked against tabulated enthalpies (of metal halides, carbonyls and RuO₄), all four methods put the way from the gaseous precursor to the film too far uphill, by a mean 1.6 to 1.9 eV a molecule (47% to 57% of the mean size). Their spread doesn't show this error, and how it's shared among the steps is unknown.", "A random 75 early fragments were searched again, about three times as hard and from another seed. In rev-vdW-DF2 that found a state over 0.1 eV lower (3% of a mean formation energy) in 6 of them, by at most 0.8 eV. The larger ones among them had had about 50 to 65 starts on PET-MAD, where later ones have 112."], "first_starts_that_became_something_else_on_PET-MAD": {"Al(CH3CH(CH2)CH3)2* + Cl*": 2}, "adsorption_energy_eV": {"reaction": "Al(CH3CH(CH2)CH3)2Cl(g) → Al(CH3CH(CH2)CH3)2Cl*", "rev-vdW-DF2": -1.54, "r²SCAN+rVV10": -1.66, "optB88-vdW": -1.66, "RPBE": 0.09, "range": "1.75 eV, 141% of their mean size (0.12 eV without RPBE)", "signs": "differ, but only by RPBE's"}, "formation_energy_eV": {"reaction": "Al(solid) + 8 CH4(g) + HCl(g) → Al(CH3CH(CH2)CH3)2Cl* + 7.5 H2(g)", "rev-vdW-DF2": 2.47, "r²SCAN+rVV10": 2.96, "optB88-vdW": 2.11, "RPBE": 5.34, "range": "3.23 eV, 100% of their mean size (0.85 eV without RPBE)", "signs": "agree"}, "desorption": {"about": "Whole, by detailed balance with an ideal gas, assuming that every collision sticks with no barrier, on 15 sites a nm². It may react sooner. The adsorbate's atoms vibrate harmonically on a rigid slab, with imaginary modes and those under 50 cm⁻¹ raised to that, which understates the entropy of what is loosely bound.", "°C": [200, 300, 400], "rev-vdW-DF2_zero_point_change_on_adsorbing_eV": -0.04, "free_energy_of_adsorption_at_10_Pa_eV": {"rev-vdW-DF2": [-0.13, 0.16, 0.46], "r²SCAN+rVV10": [-0.24, 0.05, 0.34], "optB88-vdW": [-0.25, 0.05, 0.34]}, "log10_rate_constant_per_s": {"rev-vdW-DF2": [2.4, 5.2, 7.1], "r²SCAN+rVV10": [1.2, 4.2, 6.3], "optB88-vdW": [1.1, 4.1, 6.2], "range": [1.3, 1.1, 0.9]}, "unbound_at_this_structure_or_too_weakly_bound_for_a_rate_in": ["RPBE"]}, "in_rev-vdW-DF2": {"bonded": "Al to 1 Al and 1 Ni; Cl to 1 Al", "bonds_to_the_slab_Å": {"Al1–Ni(s)": [2.52], "Al1–Al(s)": [3.16], "Cl28–Al(s)": [2.37]}, "own_bonds_Å": {"Al1–C2": 2.0, "C2–C5": 1.52, "C5–C7": 1.53, "C5–C11": 1.53, "Al1–C15": 2.0, "C15–C18": 1.54, "C18–C20": 1.53, "C18–C24": 1.53, "Al1–Cl28": 2.38}, "bader_charge_e": -0.24, "bader_charges_e": {"Al1": 2.1, "C2": -0.64, "C5": 0.07, "C7": 0.02, "C11": 0.01, "C15": -0.67, "C18": 0.07, "C20": 0.02, "C24": 0.01, "Cl28": -0.86}, "work_function_eV": {"clean": 4.87, "with_it": 4.8}, "d_band_centre_of_the_bonded_atoms_when_clean_eV": -1.54, "largest_move_of_a_slab_atom_Å": 0.16, "wavenumbers_cm-1": "28 31 37 45 60 69 81 101 103 118 134 163 179 194 205 227 235 257 269 279 323 343 367 385 415 423 573 586 627 655 800 807 885 895 930 935 938 939 976 995 1036 1049 1131 1135 1151 1155 1173 1180 1254 1270 1289 1293 1343 1343 1360 1363 1378 1386 1419 1427 1430 1433 1440 1444 1446 1452 2531 2766 2860 2862 2897 2903 2906 2907 2916 2929 2965 2970 2978 2980 2983 2987 2989 3020", "poses_and_their_eV_above_it_on_the_structures_mesh": [["Al to 1 Al and 1 Ni; Cl to 1 Al", 0.0], ["Al to 1 Al and 1 Ni; Cl to 1 Al", 0.03], ["Al to 1 Al and 1 Ni; Cl to 1 Ni", 0.15]], "structure_Å": "Al1 0.00 0.00 2.34; C2 -1.76 -0.40 3.21; H3 -1.58 -0.22 4.29; H4 -2.49 0.37 2.90; C5 -2.37 -1.79 3.03; H6 -2.49 -1.95 1.92; C7 -3.77 -1.91 3.63; H8 -4.22 -2.90 3.40; H9 -3.74 -1.79 4.72; H10 -4.44 -1.13 3.23; C11 -1.45 -2.90 3.54; H12 -0.46 -2.88 3.04; H13 -1.26 -2.78 4.62; H14 -1.89 -3.90 3.38; C15 1.64 -0.65 3.29; H16 1.30 -0.91 4.31; H17 1.90 -1.63 2.83; C18 2.91 0.21 3.39; H19 3.05 0.75 2.43; C20 2.80 1.27 4.48; H21 3.69 1.92 4.51; H22 1.92 1.92 4.34; H23 2.71 0.79 5.47; C24 4.16 -0.65 3.62; H25 4.30 -1.39 2.81; H26 5.08 -0.03 3.67; H27 4.07 -1.21 4.56; Cl28 -0.06 2.37 2.52; Al(s) -0.18 2.27 0.15; Ni(s) -0.15 -0.23 -0.16"}, "run_times": ["a search for a fragment's poses with the learned potential PET-MAD (140 atoms): 1,385 s on 16 vCPUs (Intel Xeon).", "relaxations with a learned potential, and not DFT (140 atoms): 30 s on one shared H100.", "rev-vdW-DF2 relaxation of a slab, 5 runs (112 to 140 atoms): 39 to 410 s each on 16 vCPUs (AMD EPYC, Intel Xeon).", "rev-vdW-DF2 single point on a slab, with a search for lower electronic states, 3 runs (112 to 140 atoms): 30 to 387 s each on 16 vCPUs (AMD EPYC).", "r²SCAN+rVV10 single point on a slab, with a search for lower electronic states, 2 runs (112 to 140 atoms): 181 to 629 s each on 16 vCPUs (AMD EPYC, Intel Xeon).", "optB88-vdW single point on a slab, with a search for lower electronic states, 2 runs (112 to 140 atoms): 49 to 104 s each on 16 vCPUs (AMD EPYC).", "RPBE single point on a slab, with a search for lower electronic states, 2 runs (112 to 140 atoms): 39 to 148 s each on 16 vCPUs (AMD EPYC, Intel Xeon).", "rev-vdW-DF2 force constants of an adsorbate by finite differences in the DFT code, 5 runs (140 atoms): 874 to 1,869 s each on 16 vCPUs (AMD EPYC, Intel Xeon)."]}